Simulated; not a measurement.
{"formula": "Sn(SeO3)2", "space_group": "R3", "property": "relaxed structure and formation energy", "method": {"name": "r²SCAN+rVV10", "program": "dft", "known_error": "On layered crystals in our tests, it missed measured formation enthalpies by 0.08 eV per atom and volumes by 1.9% on average. Its competing phases and elements may have used any of our builds. Put on one zero, their energies agreed within 0.13 meV per atom in nine of ten, but about one magnetic run in fifty ended in another state."}, "notes": ["A learned potential took the relaxation's first steps, and DFT finished it. No distortion of lower symmetry was looked for, except any that an order of spins or orbitals brings, so the crystal may be unstable against one.", "The values with spin–orbit coupling rest on a further run, with no atom moved. All the others leave it out.", "The hull is built from a list of measured and predicted phases of these elements, in the same method. Most of those were relaxed by a learned potential and then loosely by DFT, which in a few left the potential's cell as it was.", "A label such as Se1 counts that element's sites, in the structure's order.", "The gap in r²SCAN+rVV10 is typically 20 to 30% too narrow, by our tests."], "structure": {"cell": {"a": 4.903, "c": 18.743}, "sites": [["Sn", "3a", 0, 0, 0], ["Se", "3a", 0, 0, 0.229], ["Se", "3a", 0, 0, 0.438], ["O", "9b", 0.0239, 0.3443, 0.0669], ["O", "9b", 0.0235, 0.679, 0.9334]], "relaxed_in": "r²SCAN+rVV10", "before_relaxation": {"source": "a calculated one from the Alexandria database", "space_group": "R3", "cell": {"a": 5.034, "c": 20.427}, "sites": [["Sn", "3a", 0, 0, 0], ["Se", "3a", 0, 0, 0.2367], ["Se", "3a", 0, 0, 0.4302], ["O", "9b", 0.0284, 0.3414, 0.063], ["O", "9b", 0.0278, 0.6858, 0.9373]]}}, "values": {"formation_energy_eV_per_atom": -1.123, "energy_above_hull_meV_per_atom": 62, "cohesive_energy_eV_per_atom": 4.01, "band_gap_eV": 3.61, "gap_is_direct": false, "least_direct_gap_eV": 3.71, "density_g_per_cm3": 4.76, "volume_Å3_per_atom": 14.45, "magnetic_order": "none", "formation_energy_with_spin_orbit_eV_per_atom": -1.118, "band_gap_with_spin_orbit_eV": 3.58, "least_direct_gap_with_spin_orbit_eV": 3.66, "dimensions_of_bonding": 2, "is_polar": true, "nearest_neighbours_Å": {"Se–O": 1.7, "Sn–O": 2.06}, "neighbours": {"Sn": "6 O at 2.06 Å [SnO₆ octahedron, angles 87 to 97°]", "Se1": "3 O at 1.70 Å [SeO₃ trigonal pyramid]", "Se2": "3 O at 1.70 Å [SeO₃ trigonal pyramid]", "O1": "1 Se at 1.70 Å and 1 Sn at 2.06 Å (Se–O–Sn 132°)", "O2": "1 Se at 1.70 Å and 1 Sn at 2.06 Å (Se–O–Sn 132°)"}, "lowest_mixture_of_other_formulas": [{"formula": "SeO2", "space_group": "P4_2/mbc", "share_of_atoms": 0.667, "formation_energy_eV_per_atom": -0.753, "structure_is_from": "the Materials Project"}, {"formula": "SnO2", "space_group": "P4_2/mnm", "share_of_atoms": 0.333, "formation_energy_eV_per_atom": -1.953, "structure_is_from": "the Materials Project"}], "energy_above_that_mixture_meV_per_atom": 30}, "measured": ["Measured on Sn(SeO3)2 (α, cubic, Pa-3): density 4.534 g/cm³ (single crystal, calculated from X-ray cell)."], "notes_on_the_results": {"notes": ["Through its 6 O, Sn shares corners with 6 Se. Through its 3 O, each Se shares corners with 3 Sn.", "The strongest bonds, judged by their lengths, form layers, and the shortest contact between those is Se–O at 3.45 Å.", "The formation energy is relative to grey Sn, trigonal Se and O₂ molecules.", "The crystal lies 62 meV per atom above another structure of this formula, one from the Materials Project in space group P2_1/c. That structure has a formation energy of −1.186 eV per atom and 14.6 Å³ per atom, and is listed with 18 atoms in its primitive cell. On its own mesh of k-points, that structure's gap is 4.1 eV in r²SCAN+rVV10. The Materials Project or the COD lists a sample in that space group.", "No moments survive from a start with parallel spins.", "The band gap is indirect, from a point near k = (0.56, −0.29, 1.35) to the zone-boundary point k = (0.5, 0, 0.5). The least direct gap lies at a point near k = (0.34, 0.28, 0.95). Here k is in the reciprocal axes of the conventional cell."]}, "run_times": {"relaxation_and_ground_state": ["The learned potential PET-MAD, first guess at the structure, which DFT may not use (9 atoms): 11 s on 4 vCPUs (AMD EPYC).", "r²SCAN+rVV10 single point, 2 runs (9 atoms): 7 s (4×4×4 k-mesh) and 10 s (81 k-points, spin-polarised) on 4 vCPUs (AMD EPYC).", "r²SCAN+rVV10 relaxation (9 atoms, 81 k-points, 9 steps): 15 s on 4 vCPUs (Intel Xeon).", "r²SCAN+rVV10 relaxation (9 atoms, 320 k-points, 2 steps): 7 s on 16 vCPUs (AMD EPYC).", "r²SCAN+rVV10 single point with band energies, 3 runs (9 atoms, 81 k-points): from 9 s (bands at 30 k-points) to 14 s (bands at 100 k-points) on 4 vCPUs (Intel Xeon), summing to 34 s.", "r²SCAN+rVV10+SOC single point with band energies (9 atoms, 4×4×4 k-mesh, bands at 12 k-points): 7 s on 16 vCPUs (AMD EPYC).", "Together these used 8.9 vCPU-minutes."]}}